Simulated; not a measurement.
{"formula": "C16H6O8Pb2", "space_group": "C2/m", "property": "Bader charges", "method": {"name": "r²SCAN+rVV10, with Bader's analysis of the density", "program": "our DFT code", "known_error": "In our tests on over 100 crystals, our DFT code's and VASP's mean charges of an element differed by 0.01 e in the median, and by about 0.3 e at most, in perchlorates, where our DFT code's match a calculation with all the electrons."}, "notes": ["Sites are numbered by element in the order of the structure's list, and are given only where an element's atoms differ by 0.05 e or more.", "A Bader charge is not an oxidation state: in a salt it's usually smaller, and in an alloy it also counts how the atoms share the space.", "Our own script averages the atoms' charges, and gives any maximum of the density on a bond between two like atoms of a non-metal or metalloid to those atoms.", "The values leave out spin–orbit coupling.", "The remaining notes are on the crystal's structure and ground state.", "The gap in r²SCAN+rVV10 is typically 20 to 30% too narrow, by our tests."], "values": {"mean_charges_e": {"Pb": 1.48, "H": 0.07, "C": 0.42, "O": -1.26}, "charges_of_unlike_sites_e": {"H1": 0.12, "H2": 0.05, "C1": -0.01, "C2": 0.02, "C3": -0.02, "C4": 1.68, "C5": 0.0, "O1": -1.23, "O2": -1.29}, "mean_basin_volumes_Å3": {"Pb": 25.9, "H": 6.1, "C": 8.4, "O": 15.3}}, "structure": {"cell": {"a": 9.13, "b": 18.686, "c": 4.608, "beta": 117.89}, "sites": [["Pb", "4g", 0, 0.2254, 0], ["H", "4i", 0.113, 0, 0.396], ["H", "8j", 0.0911, 0.3847, 0.7246], ["C", "4i", 0.1986, 0, 0.6556], ["C", "4i", 0.4344, 0, 0.3263], ["C", "8j", 0.1305, 0.4361, 0.8449], ["C", "8j", 0.1889, 0.1323, 0.6407], ["C", "8j", 0.2466, 0.4358, 0.1757], ["O", "8j", 0.1202, 0.1274, 0.3308], ["O", "8j", 0.2047, 0.1908, 0.7917]], "relaxed_in": "r²SCAN+rVV10", "starting_structure": "a measured one from the Crystallography Open Database"}, "ground_state": {"method": "r²SCAN+rVV10", "program": "our DFT code", "energy_above_hull_meV_per_atom": 172, "magnetic_order": "none"}, "run_times": {"this_property": ["Our DFT code, r²SCAN+rVV10 single point with Bader charges (32 atoms, 120 k-points): 19 s on 16 vCPUs (AMD EPYC)."]}}